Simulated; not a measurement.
{"formula": "MgRhF6", "space_group": "R-3", "property": "Bader charges", "method": {"name": "r²SCAN, with Bader's analysis of the density", "program": "our DFT code", "known_error": "In our tests on over 100 crystals, our DFT code's and VASP's mean charges of an element differed by 0.01 e in the median, and by about 0.3 e at most, in perchlorates, where our DFT code's match a calculation with all the electrons."}, "notes": ["A Bader charge is not an oxidation state: in a salt it's usually smaller, and in an alloy it also counts how the atoms share the space.", "Our own script averages the atoms' charges, and gives any maximum of the density on a bond between two like atoms of a non-metal or metalloid to those atoms.", "The remaining notes are on the crystal's structure and ground state.", "r²SCAN can choose the wrong magnetic order, or give one to a crystal that really has none."], "caution": "The crystal's structure or ground state is in some doubt; see the notes after the results.", "structure": {"cell": {"a": 4.996, "c": 13.551}, "sites": [["Mg", "3a", 0, 0, 0], ["Rh", "3b", 0, 0, 0.5], ["F", "18f", 0.0089, 0.3707, 0.2491]], "relaxed_in": "r²SCAN", "starting_structure": "a calculated one from the Materials Project"}, "values": {"mean_charges_e": {"Mg": 1.81, "Rh": 2.08, "F": -0.65}, "mean_basin_volumes_Å3": {"Mg": 4.5, "Rh": 10.3, "F": 13.8}}, "ground_state": {"method": "r²SCAN", "program": "our DFT code", "energy_above_hull_meV_per_atom": 0, "magnetic_order": "ferromagnetic", "kind_of_order_is_decided_in_this_method": false}, "notes_on_the_results": {"notes": ["The remaining notes are on the crystal's structure and ground state.", "The magnetic order is undecided, since the lowest states are too close to rank with confidence.", "The gap depends on the order: in r²SCAN and on the same k-points, another state, with opposed spins and no net moment, has a gap that is 0.11 eV wider.", "Without a U, the gap in r²SCAN of a compound with moments on an open d shell can be several times too narrow.", "The ground state leaves out spin–orbit coupling, which is strong on Rh, and can change or remove the moments, and with them the order and any gap."]}, "run_times": {"this_property": ["Our DFT code, r²SCAN single point with Bader charges (8 atoms, 8×8×8 k-mesh, spin-polarised): 18 s on 4 vCPUs (AMD EPYC)."]}}